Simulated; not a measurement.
{"subject": "A step of wet etching: the Ge–Ge bond of Ge(OH)F₂–GeH₃, attacked in water by peracetic acid, as an oxidant, with 3 further water molecules", "context": "The cluster is a free molecule that stands for one site of germanium, with no lattice to hold it. The etchant is met in mixtures of HF, H₂O₂ and acetic acid. Clusters and etchants are crossed systematically, so this needn't be a workable etch, and one step's rate isn't a film's etch rate.", "cluster_smiles": "[OH][Ge:1]([F])([F])[GeH3:2]", "etchant_smiles": "[OH:3][O:4]C(C)=O", "numbered_atoms": "1 is the centre, 2 leaves it, and 3 or an atom like it attacks, and parts from 4. Protons on N, O, S and halogens are free to move, so the names are of the starting forms.", "total_charge": 0, "method": {"search": "A learned potential (OrbMol-v2), with a correction for the solvent that we fitted to DFT, searched at random for the complexes, intermediates and saddles, with protons passing directly or by way of the other molecules. It kept only paths on which the named etchant breaks the named bond, though a water may bind the centre too, and which leave the cluster's other bonds whole. So an attack by another of the molecules, on another bond or on a capping group may be faster. Most of that search ran on a quicker network that we taught to copy the potential, which then refined the lowest. A further search sought only a 1,2-shift, in which the oxidant's O binds one end of the bond, and the other end moves on to it as the oxidant splits. All structures are closed shells, so no path by way of radicals, or of the solid's own electrons and holes, was searched.", "structures_and_vibrations": "B3LYP-D4 in PySCF, in a C-PCM continuum of water with SMD's radii (but at least 2 Å for metals), then converged the lowest candidates, followed each saddle downhill to both its ends by relaxations in short steps, and gave the vibrations, by differences of its forces. Its basis is def2-SVP on H to F, and def2-TZVP on heavier atoms without the main groups' f functions, with diffuse functions on N, chalcogens and halogens. Every structure, vibration and energy here is from DFT or beyond. ", "energies": "Final energies are single points by PySCF, in the def2-TZVPD basis with density fitting, in SMD's continuum of water at 25 °C, with SMD18's radii for Br and I and at least 2 Å for each metal. Elements past Kr have def2's scalar-relativistic core potentials, and there is no other relativity, no spin–orbit coupling and no counterpoise correction. The second continuum is C-PCM, with 1.2 times the van der Waals radii (1.32 Å for H, and at least 2.4 Å for metals) and no surface tensions. The values in a vacuum are on the same structures. There most ions with two or more negative charges don't bind their last electrons, which only the basis holds in. CCSD(T) is a composite estimate of its basis limit in a vacuum, with ωB97M-V's solvation energy added: Hartree–Fock in quadruple zeta, MP2's correlation extrapolated from triple and quadruple zeta (both by PySCF), and Psi4's DLPNO-CCSD(T) less its local MP2 in triple zeta, with its normal cut-offs, but for a tight one on pairs and looser ones on triples. The bases are jun-cc-pV(n+d)Z for H, B to F and Al to Cl, cc-pwCVnZ for the d block, and aug-cc-pwCVnZ less its highest diffuse shell for the heavier p block, with core potentials from Cu on. The d block's outer cores and the heavier p block's d shells are correlated, and other cores are frozen. On 14 small reactions of ours, the local approximation was 0.014 eV (0.6% of their mean size) from canonical CCSD(T) on average, and at most 0.04 eV (3%), and bound every complex a little too weakly.", "charges_and_bond_orders": "Charges, Wiberg's bond orders (both in intrinsic atomic orbitals) and frontier levels are ωB97M-V's in SMD. Atoms are numbered by their lines in that point's own structure, and angles are in degrees.", "free_energies": "A free energy adds to each method's energy the zero-point and thermal terms of a rigid rotor and harmonic oscillator, with Grimme's free-rotor entropy for soft modes, at 1 mol/L. Each state is the lowest arrangement that was found for it, with no symmetry number or entropy of conformers, so values are for one bond. Changes of conformer and of hydrogen bonds, the moves of protons away from an intermediate's centre or within the reactants' and products' complexes, and a metal's uptake of water are all taken to be fast.", "barriers_and_rates": "The barrier is the largest rise in free energy along the path, from the separate reactants, their complex, or any intermediate that is reached before that rise's top. B3LYP-D4, with estimated thermal terms, judges which minima off the path are so reached. But where such a minimum seemed deep enough to raise the barrier, and its way in lay within about 30 kJ/mol of that top, ωB97M-V at 25 °C settles it for all methods. Every method's barrier is along the path that is lowest by ωB97M-V, which needn't be its own lowest. Rates are Eyring's, with no tunnelling or recrossing. The continuum is that of pure water at 25 °C at every temperature, which is a rough stand-in for a hot or concentrated bath, and its own entropy is counted in the energy. Bringing molecules together costs a gas's entropy here, so a barrier from the separate reactants probably grows too fast with temperature, by roughly 15 kJ/mol in 100 K, and these rates give no reliable activation energy."}, "known_errors": "These calculations missed their check against measurements, in every method. On 31 measured rates of molecules in water, ωB97M-V's barriers are 13 kJ/mol (17%) off on average, which is over a hundredfold in rate. It orders 49 of 53 clearly different pairs of molecules' rates rightly, but its differences are about as far off as the measured ones are large. Against 19 etch rates of Si, Ge and their compounds, each taken as one site's barrier, it's 27 kJ/mol (30%) off, and orders only 16 of 21 clear pairs rightly, so it doesn't predict selectivities. Its 22 activation energies are 30 kJ/mol (51%) too low on average. No molecule tested an oxidation, fluoride's attack on Si, or any bond of Si or Ge but Si–O, and nothing tested HfO₂, ZrO₂, a low-k film or any III–V compound but AlN. For bonds of Ge, ωB97M-V rightly makes SiGe slower than Si in TMAH, but with a barrier 40 kJ/mol (46%) too high. That of Ge in H₂O₂ is 57 (83%) too high, which wrongly makes it slower than Si there, though it really etches far faster. In our oxidations by peroxides, ωB97M-V is on average 14 kJ/mol (about 12% of the barrier) above CCSD(T) at 100 highest saddles whose O–O is over 1.7 Å, by up to 49, but on average level with it at 292 shorter ones. So a barrier with a long O–O is probably too high, and its choice between two mechanisms with unlike O–O lengths is unreliable. The products' complex is the lowest oxidised form that was found, which may lie further steps beyond the last saddle. In our own tests, three new searches in place of the one, with an earlier and less thorough way of following them up, moved 102 barriers by 4 kJ/mol (6%) on average, 13 of them by over 10, and by at most 26. Converging and vibrating the structures again in a triple-zeta basis on every atom moved 21 smaller cases' barriers by 1.2 kJ/mol (1.4%) on average, and by at most 4. The forces leave out the grid's response. Adding it, on a finer grid, moved 34 structures' free energies by 0.3 kJ/mol on average (0.4% of a typical barrier), and by at most 3.", "separate_reactants": {"about": "The zero of every level is the cluster alone at 1 mol/L, and the etchant together with its waters at 1 mol/L, each in the continuum.", "cluster": {"centre": "Ge2", "centre's_charge": 1.45, "centre's_neighbours": [{"atoms": "Ge2–Ge5", "group": "GeH₃, which leaves", "length_ang": 2.448, "bond_order": 0.9, "charge": 0.33}, {"atoms": "Ge2–O1", "group": "OH", "length_ang": 1.783, "bond_order": 0.8, "charge": -0.87, "hydrogen_bonds_accepted": 0, "angle_from_the_leaving_atom": 124}, {"atoms": "Ge2–F3", "group": "F", "length_ang": 1.78, "bond_order": 0.62, "charge": -0.59, "hydrogen_bonds_accepted": 0, "angle_from_the_leaving_atom": 114}, {"atoms": "Ge2–F4", "group": "F", "length_ang": 1.786, "bond_order": 0.61, "charge": -0.59, "hydrogen_bonds_accepted": 0, "angle_from_the_leaving_atom": 114}], "highest_filled_eV": -10.758, "lowest_empty_eV": 0.664}, "etchant_with_its_waters": {"molecules": "C₂H₄O₃ + 3 H₂O", "highest_filled_eV": -11.032}}, "mechanism": "oxidation in several steps", "lowest_path_found": [{"point": "the reactants' complex", "molecules": "Ge₂H₄OF₂ + C₂H₄O₃ + 3 H₂O", "free_energy_at_25_C_kJ_per_mol": {"ωB97M-V": 24.5, "PBE0-D3(BJ)": 26.1, "r²SCAN-D4": 20.8, "LC-ωPBE-D3(BJ)": 26.8, "ωB97M-V in C-PCM": 26.2}, "energy_without_thermal_terms_by_ωB97M-V_kJ_per_mol": -35.7, "centre": "Ge2", "centre's_charge": 1.42, "centre's_neighbours": [{"atoms": "Ge2–Ge5", "group": "GeH₃, which leaves", "length_ang": 2.448, "bond_order": 0.9, "charge": 0.32}, {"atoms": "Ge2–O1", "group": "OH", "length_ang": 1.773, "bond_order": 0.82, "charge": -0.87, "hydrogen_bonds_accepted": 0, "angle_from_the_leaving_atom": 126}, {"atoms": "Ge2–F3", "group": "F", "length_ang": 1.791, "bond_order": 0.6, "charge": -0.6, "hydrogen_bonds_accepted": 0, "angle_from_the_leaving_atom": 111}, {"atoms": "Ge2–F4", "group": "F", "length_ang": 1.802, "bond_order": 0.57, "charge": -0.57, "hydrogen_bonds_accepted": 1, "angle_from_the_leaving_atom": 115}]}, {"point": "held point 1", "what": "No lower saddle was found for this part, in which Ge5–O12 forms and Ge2–Ge5 breaks. In its place this is the structure relaxed with Ge5–O12 held apart, from which DFT falls to the bonded side when it's let go.", "force_left_on_that_bond_eV_per_ang": 0.04, "free_energy_at_25_C_kJ_per_mol": {"ωB97M-V": 35.5, "PBE0-D3(BJ)": 38.4, "r²SCAN-D4": 41.5, "LC-ωPBE-D3(BJ)": 35.2, "ωB97M-V in C-PCM": 52.7}, "energy_without_thermal_terms_by_ωB97M-V_kJ_per_mol": -15.0, "centre": "Ge2", "centre's_charge": 1.44, "centre's_neighbours": [{"atoms": "Ge2–Ge5", "group": "GeH₃, which leaves", "length_ang": 2.456, "bond_order": 0.89, "charge": 0.34}, {"atoms": "Ge2–O1", "group": "OH", "length_ang": 1.797, "bond_order": 0.77, "charge": -0.81, "hydrogen_bonds_accepted": 1, "angle_from_the_leaving_atom": 119}, {"atoms": "Ge2–F3", "group": "F", "length_ang": 1.785, "bond_order": 0.62, "charge": -0.59, "hydrogen_bonds_accepted": 0, "angle_from_the_leaving_atom": 115}, {"atoms": "Ge2–F4", "group": "F", "length_ang": 1.783, "bond_order": 0.62, "charge": -0.58, "hydrogen_bonds_accepted": 0, "angle_from_the_leaving_atom": 116}], "other_changing_bonds": [{"atoms": "Ge5–O12", "length_ang": 3.459, "bond_order": 0}]}, {"point": "intermediate 1", "what": "an intermediate with the bond broken and nothing in its place", "molecules": "C₂H₄O₃ + GeHOF₂⁻ + GeH₅O⁺ + 2 H₂O", "free_energy_at_25_C_kJ_per_mol": {"ωB97M-V": 35.0, "PBE0-D3(BJ)": 44.7, "r²SCAN-D4": 38.3, "LC-ωPBE-D3(BJ)": 59.2, "ωB97M-V in C-PCM": 46.0}, "energy_without_thermal_terms_by_ωB97M-V_kJ_per_mol": -26.2, "centre": "Ge2", "centre's_charge": 0.94, "centre's_neighbours": [{"atoms": "Ge2–Ge5", "group": "GeH₃(O), which leaves", "length_ang": 6.819, "bond_order": 0, "charge": 0.83}, {"atoms": "Ge2–O1", "group": "OH", "length_ang": 1.89, "bond_order": 0.7, "charge": -0.85, "hydrogen_bonds_accepted": 1, "angle_from_the_leaving_atom": 50}, {"atoms": "Ge2–F3", "group": "F", "length_ang": 1.892, "bond_order": 0.54, "charge": -0.6, "hydrogen_bonds_accepted": 1, "angle_from_the_leaving_atom": 49}, {"atoms": "Ge2–F4", "group": "F", "length_ang": 1.925, "bond_order": 0.5, "charge": -0.59, "hydrogen_bonds_accepted": 1, "angle_from_the_leaving_atom": 69}], "imaginary_modes_counted_as_real_per_cm": ["3i"]}, {"point": "saddle 1", "what": "Between the two ends of its descents, H24 moves from O12 to O11.", "unstable_mode_per_cm": "533i", "that_mode_mostly_changes": ["O12–H24", "O11–H24"], "free_energy_at_25_C_kJ_per_mol": {"ωB97M-V": 35.9, "PBE0-D3(BJ)": 42.9, "r²SCAN-D4": 35.3, "LC-ωPBE-D3(BJ)": 58.3, "ωB97M-V in C-PCM": 44.5}, "energy_without_thermal_terms_by_ωB97M-V_kJ_per_mol": -21.6, "note": "By ωB97M-V, with the thermal terms, it lies under a neighbouring minimum, and so is no barrier from that side.", "centre": "Ge2", "centre's_charge": 0.95, "centre's_neighbours": [{"atoms": "Ge2–Ge5", "group": "GeH₃(O), which leaves", "length_ang": 6.785, "bond_order": 0, "charge": 0.83}, {"atoms": "Ge2–O1", "group": "OH", "length_ang": 1.901, "bond_order": 0.68, "charge": -0.84, "hydrogen_bonds_accepted": 1, "angle_from_the_leaving_atom": 49}, {"atoms": "Ge2–F3", "group": "F", "length_ang": 1.887, "bond_order": 0.55, "charge": -0.6, "hydrogen_bonds_accepted": 1, "angle_from_the_leaving_atom": 50}, {"atoms": "Ge2–F4", "group": "F", "length_ang": 1.921, "bond_order": 0.51, "charge": -0.59, "hydrogen_bonds_accepted": 1, "angle_from_the_leaving_atom": 70}], "other_changing_bonds": [{"atoms": "O11–H24", "length_ang": 1.18, "bond_order": 0.44}, {"atoms": "O12–H24", "length_ang": 1.233, "bond_order": 0.39}]}, {"point": "intermediate 2", "what": "an intermediate with the bond broken and nothing in its place", "molecules": "C₂H₄O₃ + GeHOF₂⁻ + GeH₄O + H₃O⁺ + H₂O", "free_energy_at_25_C_kJ_per_mol": {"ωB97M-V": 36.0, "PBE0-D3(BJ)": 44.9, "r²SCAN-D4": 37.9, "LC-ωPBE-D3(BJ)": 60.5, "ωB97M-V in C-PCM": 33.6}, "energy_without_thermal_terms_by_ωB97M-V_kJ_per_mol": -27.1, "centre": "Ge2", "centre's_charge": 0.95, "centre's_neighbours": [{"atoms": "Ge2–Ge5", "group": "GeH₃(O), which leaves", "length_ang": 5.466, "bond_order": 0, "charge": 0.83}, {"atoms": "Ge2–O1", "group": "OH", "length_ang": 1.909, "bond_order": 0.67, "charge": -0.82, "hydrogen_bonds_accepted": 1, "angle_from_the_leaving_atom": 41}, {"atoms": "Ge2–F3", "group": "F", "length_ang": 1.898, "bond_order": 0.54, "charge": -0.61, "hydrogen_bonds_accepted": 1, "angle_from_the_leaving_atom": 105}, {"atoms": "Ge2–F4", "group": "F", "length_ang": 1.904, "bond_order": 0.52, "charge": -0.59, "hydrogen_bonds_accepted": 1, "angle_from_the_leaving_atom": 51}], "imaginary_modes_counted_as_real_per_cm": ["14i"]}, {"point": "saddle 2", "what": "Between the two ends of its descents, Ge2–O6 forms, O6–O7 breaks, H23 moves from O11 to O7 and H26 moves from O13 to O11.", "unstable_mode_per_cm": "447i", "that_mode_mostly_changes": ["O6–O7", "Ge2–O6"], "free_energy_at_25_C_kJ_per_mol": {"ωB97M-V": 94.5, "PBE0-D3(BJ)": 86.1, "r²SCAN-D4": 55.2, "LC-ωPBE-D3(BJ)": 126.6, "ωB97M-V in C-PCM": 99.7}, "energy_without_thermal_terms_by_ωB97M-V_kJ_per_mol": 38.3, "centre": "Ge2", "centre's_charge": 1.03, "centre's_neighbours": [{"atoms": "Ge2–Ge5", "group": "GeH₃(O), which leaves", "length_ang": 4.865, "bond_order": 0, "charge": 0.82}, {"atoms": "Ge2–O1", "group": "OH", "length_ang": 1.9, "bond_order": 0.64, "charge": -0.83, "hydrogen_bonds_accepted": 1, "angle_from_the_leaving_atom": 57}, {"atoms": "Ge2–F3", "group": "F", "length_ang": 1.858, "bond_order": 0.55, "charge": -0.64, "hydrogen_bonds_accepted": 0, "angle_from_the_leaving_atom": 139}, {"atoms": "Ge2–F4", "group": "F", "length_ang": 1.869, "bond_order": 0.54, "charge": -0.6, "hydrogen_bonds_accepted": 1, "angle_from_the_leaving_atom": 115}, {"atoms": "Ge2–O6", "group": "OH(O)", "length_ang": 2.4, "bond_order": 0.28, "charge": -0.39, "hydrogen_bonds_accepted": 0, "angle_from_the_leaving_atom": 51}], "other_changing_bonds": [{"atoms": "O6–O7", "length_ang": 1.624, "bond_order": 0.76}, {"atoms": "O11–H26", "length_ang": 1.523, "bond_order": 0.19}, {"atoms": "O13–H26", "length_ang": 1.032, "bond_order": 0.64}]}, {"point": "the products' complex", "molecules": "Ge₂C₂H₇O₄F₂⁻ + H₃O⁺ + 2 H₂O", "free_energy_at_25_C_kJ_per_mol": {"ωB97M-V": -337.5, "PBE0-D3(BJ)": -324.5, "r²SCAN-D4": -341.4, "LC-ωPBE-D3(BJ)": -340.3, "ωB97M-V in C-PCM": -343.7}, "energy_without_thermal_terms_by_ωB97M-V_kJ_per_mol": -412.8, "centre": "Ge2", "centre's_charge": 1.81, "centre's_neighbours": [{"atoms": "Ge2–Ge5", "group": "GeH₃(O), which leaves", "length_ang": 3.223, "bond_order": 0, "charge": 0.82}, {"atoms": "Ge2–O1", "group": "OH", "length_ang": 1.794, "bond_order": 0.73, "charge": -0.83, "hydrogen_bonds_accepted": 1}, {"atoms": "Ge2–F3", "group": "F", "length_ang": 1.84, "bond_order": 0.51, "charge": -0.62, "hydrogen_bonds_accepted": 0}, {"atoms": "Ge2–F4", "group": "F", "length_ang": 1.78, "bond_order": 0.59, "charge": -0.58, "hydrogen_bonds_accepted": 0}, {"atoms": "Ge2–O6", "group": "O(Ge)", "length_ang": 1.778, "bond_order": 0.74, "charge": -0.91, "hydrogen_bonds_accepted": 1}, {"atoms": "Ge2–O7", "group": "O(C)", "length_ang": 1.921, "bond_order": 0.49, "charge": -0.63, "hydrogen_bonds_accepted": 0}]}], "barrier": {"at_25_C_kJ_per_mol": {"ωB97M-V": 94.5, "PBE0-D3(BJ)": 86.1, "r²SCAN-D4": 55.2, "LC-ωPBE-D3(BJ)": 126.6, "ωB97M-V in C-PCM": 99.7}, "range_over_the_methods_kJ_per_mol": 71.4, "that_range_as_percent_of_ωB97M-V's_barrier": 76, "by_ωB97M-V_it_runs": "from the separate reactants to saddle 2", "its_parts_by_ωB97M-V_kJ_per_mol": {"energy_in_a_vacuum": 38.7, "the_continuum": -0.4, "zero_point_energy": 1.4, "thermal_enthalpy": -1.4, "minus_T_times_entropy": 56.3}, "the_same_rise_by_the_structures'_B3LYP-D4_kJ_per_mol": 57.8}, "rates": [{"celsius": 25, "barrier_by_ωB97M-V_kJ_per_mol": 94.5, "log10_of_the_rate_per_second_with_1_mol_per_L_of_etchant": {"ωB97M-V": -3.8, "PBE0-D3(BJ)": -2.3, "r²SCAN-D4": 3.1, "LC-ωPBE-D3(BJ)": -9.4, "ωB97M-V in C-PCM": -4.7}, "log10_of_the_dilute_rate_constant_from_the_separate_reactants_by_ωB97M-V_L_per_mol_s": -3.8}, {"celsius": 80, "barrier_by_ωB97M-V_kJ_per_mol": 105.5, "log10_of_the_rate_per_second_with_1_mol_per_L_of_etchant": {"ωB97M-V": -2.7, "PBE0-D3(BJ)": -1.5, "r²SCAN-D4": 3.1, "LC-ωPBE-D3(BJ)": -7.5, "ωB97M-V in C-PCM": -3.5}}], "another_path": {"mechanism": "oxidation in several steps", "points": ["the reactants' complex", {"point": "saddle 3", "what": "Between the two ends of its descents, Ge2–O6 forms, H18 moves from O6 to O13 and H26 moves from O13 to O11.", "unstable_mode_per_cm": "487i", "that_mode_mostly_changes": ["O13–H26", "O11–H26"], "free_energy_at_25_C_kJ_per_mol": {"ωB97M-V": 46.3, "PBE0-D3(BJ)": 42.4, "r²SCAN-D4": 28.7, "LC-ωPBE-D3(BJ)": 45.1, "ωB97M-V in C-PCM": 52.8}, "energy_without_thermal_terms_by_ωB97M-V_kJ_per_mol": -12.7, "centre": "Ge2", "centre's_charge": 1.4, "centre's_neighbours": [{"atoms": "Ge2–Ge5", "group": "GeH₃, which leaves", "length_ang": 2.447, "bond_order": 0.9, "charge": 0.26}, {"atoms": "Ge2–O1", "group": "OH", "length_ang": 1.797, "bond_order": 0.78, "charge": -0.88, "hydrogen_bonds_accepted": 0, "angle_from_the_leaving_atom": 127}, {"atoms": "Ge2–F3", "group": "F", "length_ang": 1.857, "bond_order": 0.5, "charge": -0.65, "hydrogen_bonds_accepted": 0, "angle_from_the_leaving_atom": 97}, {"atoms": "Ge2–F4", "group": "F", "length_ang": 1.822, "bond_order": 0.54, "charge": -0.58, "hydrogen_bonds_accepted": 1, "angle_from_the_leaving_atom": 123}, {"atoms": "Ge2–O6", "group": "O(O)", "length_ang": 2.092, "bond_order": 0.37, "charge": -0.5, "hydrogen_bonds_accepted": 1, "angle_from_the_leaving_atom": 94}], "other_changing_bonds": [{"atoms": "O6–H18", "length_ang": 1.572, "bond_order": 0.16}, {"atoms": "O11–H26", "length_ang": 1.189, "bond_order": 0.44}, {"atoms": "O13–H26", "length_ang": 1.228, "bond_order": 0.4}]}, {"point": "intermediate 3", "what": "an adduct", "molecules": "Ge₂C₂H₇O₄F₂⁻ + H₃O⁺ + 2 H₂O", "free_energy_at_25_C_kJ_per_mol": {"ωB97M-V": 43.2, "PBE0-D3(BJ)": 41.7, "r²SCAN-D4": 29.2, "LC-ωPBE-D3(BJ)": 44.4, "ωB97M-V in C-PCM": 34.9}, "energy_without_thermal_terms_by_ωB97M-V_kJ_per_mol": -24.3, "centre": "Ge2", "centre's_charge": 1.41, "centre's_neighbours": [{"atoms": "Ge2–Ge5", "group": "GeH₃, which leaves", "length_ang": 2.436, "bond_order": 0.91, "charge": 0.28}, {"atoms": "Ge2–O1", "group": "OH", "length_ang": 1.83, "bond_order": 0.69, "charge": -0.81, "hydrogen_bonds_accepted": 1, "angle_from_the_leaving_atom": 127}, {"atoms": "Ge2–F3", "group": "F", "length_ang": 1.872, "bond_order": 0.49, "charge": -0.65, "hydrogen_bonds_accepted": 0, "angle_from_the_leaving_atom": 99}, {"atoms": "Ge2–F4", "group": "F", "length_ang": 1.797, "bond_order": 0.59, "charge": -0.59, "hydrogen_bonds_accepted": 0, "angle_from_the_leaving_atom": 121}, {"atoms": "Ge2–O6", "group": "O(O)", "length_ang": 2.037, "bond_order": 0.41, "charge": -0.5, "hydrogen_bonds_accepted": 1, "angle_from_the_leaving_atom": 93}]}, {"point": "saddle 4", "what": "Between the two ends of its descents, H23 moves from O11 to O1.", "unstable_mode_per_cm": "523i", "that_mode_mostly_changes": ["O1–H23", "O11–H23"], "free_energy_at_25_C_kJ_per_mol": {"ωB97M-V": 45.8, "PBE0-D3(BJ)": 43.6, "r²SCAN-D4": 29.4, "LC-ωPBE-D3(BJ)": 45.7, "ωB97M-V in C-PCM": 45.0}, "energy_without_thermal_terms_by_ωB97M-V_kJ_per_mol": -9.6, "centre": "Ge2", "centre's_charge": 1.41, "centre's_neighbours": [{"atoms": "Ge2–Ge5", "group": "GeH₃, which leaves", "length_ang": 2.443, "bond_order": 0.9, "charge": 0.29}, {"atoms": "Ge2–O1", "group": "OH", "length_ang": 1.85, "bond_order": 0.64, "charge": -0.75, "hydrogen_bonds_accepted": 1, "angle_from_the_leaving_atom": 122}, {"atoms": "Ge2–F3", "group": "F", "length_ang": 1.902, "bond_order": 0.46, "charge": -0.64, "hydrogen_bonds_accepted": 1, "angle_from_the_leaving_atom": 93}, {"atoms": "Ge2–F4", "group": "F", "length_ang": 1.795, "bond_order": 0.59, "charge": -0.59, "hydrogen_bonds_accepted": 0, "angle_from_the_leaving_atom": 127}, {"atoms": "Ge2–O6", "group": "O(O)", "length_ang": 1.984, "bond_order": 0.46, "charge": -0.49, "hydrogen_bonds_accepted": 1, "angle_from_the_leaving_atom": 99}], "other_changing_bonds": [{"atoms": "O1–H23", "length_ang": 1.222, "bond_order": 0.4}, {"atoms": "O11–H23", "length_ang": 1.192, "bond_order": 0.43}]}, {"point": "intermediate 4", "what": "an adduct", "molecules": "Ge₂C₂H₈O₄F₂ + 3 H₂O", "free_energy_at_25_C_kJ_per_mol": {"ωB97M-V": 42.0, "PBE0-D3(BJ)": 43.4, "r²SCAN-D4": 31.0, "LC-ωPBE-D3(BJ)": 44.3, "ωB97M-V in C-PCM": 39.4}, "energy_without_thermal_terms_by_ωB97M-V_kJ_per_mol": -15.3, "centre": "Ge2", "centre's_charge": 1.42, "centre's_neighbours": [{"atoms": "Ge2–Ge5", "group": "GeH₃, which leaves", "length_ang": 2.446, "bond_order": 0.9, "charge": 0.3}, {"atoms": "Ge2–O1", "group": "OH₂", "length_ang": 1.888, "bond_order": 0.57, "charge": -0.69, "hydrogen_bonds_accepted": 0, "angle_from_the_leaving_atom": 120}, {"atoms": "Ge2–F3", "group": "F", "length_ang": 1.883, "bond_order": 0.48, "charge": -0.64, "hydrogen_bonds_accepted": 1, "angle_from_the_leaving_atom": 94}, {"atoms": "Ge2–F4", "group": "F", "length_ang": 1.792, "bond_order": 0.6, "charge": -0.59, "hydrogen_bonds_accepted": 0, "angle_from_the_leaving_atom": 129}, {"atoms": "Ge2–O6", "group": "O(O)", "length_ang": 1.971, "bond_order": 0.47, "charge": -0.49, "hydrogen_bonds_accepted": 1, "angle_from_the_leaving_atom": 100}], "imaginary_modes_counted_as_real_per_cm": ["10i"]}, {"point": "saddle 5", "what": "Between the two ends of its descents, Ge2–O10 forms.", "unstable_mode_per_cm": "74i", "that_mode_mostly_changes": ["Ge2–O10"], "free_energy_at_25_C_kJ_per_mol": {"ωB97M-V": 55.8, "PBE0-D3(BJ)": 61.7, "r²SCAN-D4": 46.1, "LC-ωPBE-D3(BJ)": 62.2, "ωB97M-V in C-PCM": 54.9}, "energy_without_thermal_terms_by_ωB97M-V_kJ_per_mol": -10.2, "centre": "Ge2", "centre's_charge": 1.38, "centre's_neighbours": [{"atoms": "Ge2–Ge5", "group": "GeH₃, which leaves", "length_ang": 2.44, "bond_order": 0.91, "charge": 0.3}, {"atoms": "Ge2–O1", "group": "OH₂", "length_ang": 2.08, "bond_order": 0.38, "charge": -0.69, "hydrogen_bonds_accepted": 0, "angle_from_the_leaving_atom": 95}, {"atoms": "Ge2–F3", "group": "F", "length_ang": 1.8, "bond_order": 0.58, "charge": -0.59, "hydrogen_bonds_accepted": 0, "angle_from_the_leaving_atom": 114}, {"atoms": "Ge2–F4", "group": "F", "length_ang": 1.828, "bond_order": 0.55, "charge": -0.62, "hydrogen_bonds_accepted": 0, "angle_from_the_leaving_atom": 105}, {"atoms": "Ge2–O6", "group": "O(O)", "length_ang": 1.919, "bond_order": 0.58, "charge": -0.47, "hydrogen_bonds_accepted": 1, "angle_from_the_leaving_atom": 107}, {"atoms": "Ge2–O10", "group": "O(C)", "length_ang": 2.686, "bond_order": 0.09, "charge": -0.55, "hydrogen_bonds_accepted": 0, "angle_from_the_leaving_atom": 171}]}, {"point": "intermediate 5", "what": "an adduct", "molecules": "Ge₂C₂H₈O₄F₂ + 3 H₂O", "free_energy_at_25_C_kJ_per_mol": {"ωB97M-V": 31.3, "PBE0-D3(BJ)": 35.0, "r²SCAN-D4": 19.0, "LC-ωPBE-D3(BJ)": 36.8, "ωB97M-V in C-PCM": 24.1}, "energy_without_thermal_terms_by_ωB97M-V_kJ_per_mol": -35.0, "centre": "Ge2", "centre's_charge": 1.37, "centre's_neighbours": [{"atoms": "Ge2–Ge5", "group": "GeH₃, which leaves", "length_ang": 2.45, "bond_order": 0.89, "charge": 0.25}, {"atoms": "Ge2–O1", "group": "OH₂", "length_ang": 2.085, "bond_order": 0.37, "charge": -0.72, "hydrogen_bonds_accepted": 0, "angle_from_the_leaving_atom": 96}, {"atoms": "Ge2–F3", "group": "F", "length_ang": 1.844, "bond_order": 0.51, "charge": -0.61, "hydrogen_bonds_accepted": 1, "angle_from_the_leaving_atom": 102}, {"atoms": "Ge2–F4", "group": "F", "length_ang": 1.845, "bond_order": 0.52, "charge": -0.64, "hydrogen_bonds_accepted": 0, "angle_from_the_leaving_atom": 100}, {"atoms": "Ge2–O6", "group": "O(O)", "length_ang": 1.974, "bond_order": 0.5, "charge": -0.47, "hydrogen_bonds_accepted": 1, "angle_from_the_leaving_atom": 96}, {"atoms": "Ge2–O10", "group": "O(C)", "length_ang": 2.058, "bond_order": 0.36, "charge": -0.51, "hydrogen_bonds_accepted": 0, "angle_from_the_leaving_atom": 173}]}, {"point": "saddle 6", "what": "Between the two ends of its descents, Ge5–O6 forms, Ge2–Ge5 breaks and O6–O7 breaks.", "unstable_mode_per_cm": "552i", "that_mode_mostly_changes": ["O6–O7", "Ge5–O6"], "free_energy_at_25_C_kJ_per_mol": {"ωB97M-V": 99.7, "PBE0-D3(BJ)": 85.5, "r²SCAN-D4": 39.1, "LC-ωPBE-D3(BJ)": 123.0, "ωB97M-V in C-PCM": 90.6}, "energy_without_thermal_terms_by_ωB97M-V_kJ_per_mol": 43.9, "centre": "Ge2", "centre's_charge": 1.52, "centre's_neighbours": [{"atoms": "Ge2–Ge5", "group": "GeH₃, which leaves", "length_ang": 2.572, "bond_order": 0.61, "charge": 0.28}, {"atoms": "Ge2–O1", "group": "OH₂", "length_ang": 2.022, "bond_order": 0.4, "charge": -0.71, "hydrogen_bonds_accepted": 0, "angle_from_the_leaving_atom": 93}, {"atoms": "Ge2–F3", "group": "F", "length_ang": 1.809, "bond_order": 0.55, "charge": -0.6, "hydrogen_bonds_accepted": 0, "angle_from_the_leaving_atom": 110}, {"atoms": "Ge2–F4", "group": "F", "length_ang": 1.838, "bond_order": 0.51, "charge": -0.63, "hydrogen_bonds_accepted": 0, "angle_from_the_leaving_atom": 96}, {"atoms": "Ge2–O6", "group": "O(O)", "length_ang": 1.837, "bond_order": 0.63, "charge": -0.51, "hydrogen_bonds_accepted": 1, "angle_from_the_leaving_atom": 71}, {"atoms": "Ge2–O10", "group": "O(C)", "length_ang": 1.974, "bond_order": 0.43, "charge": -0.56, "hydrogen_bonds_accepted": 0, "angle_from_the_leaving_atom": 155}], "other_changing_bonds": [{"atoms": "Ge5–O6", "length_ang": 2.632, "bond_order": 0.22}, {"atoms": "O6–O7", "length_ang": 1.747, "bond_order": 0.6}]}, "the products' complex"], "barrier_at_25_C_kJ_per_mol": {"ωB97M-V": 99.7, "PBE0-D3(BJ)": 85.5, "r²SCAN-D4": 46.1, "LC-ωPBE-D3(BJ)": 123.0, "ωB97M-V in C-PCM": 90.6}}, "a_third_path": {"mechanism": "oxidation in several steps", "points": ["the reactants' complex", "held point 1", "intermediate 1", {"point": "saddle 7", "what": "Between the two ends of its descents, Ge2–O6 forms and O6–O7 breaks.", "unstable_mode_per_cm": "444i", "that_mode_mostly_changes": ["O6–O7", "Ge2–O6"], "free_energy_at_25_C_kJ_per_mol": {"ωB97M-V": 100.5, "PBE0-D3(BJ)": 92.7, "r²SCAN-D4": 63.7, "LC-ωPBE-D3(BJ)": 131.4, "ωB97M-V in C-PCM": 104.5}, "energy_without_thermal_terms_by_ωB97M-V_kJ_per_mol": 49.5, "centre": "Ge2", "centre's_charge": 1.03, "centre's_neighbours": [{"atoms": "Ge2–Ge5", "group": "GeH₃(O), which leaves", "length_ang": 4.226, "bond_order": 0, "charge": 0.83}, {"atoms": "Ge2–O1", "group": "OH", "length_ang": 1.879, "bond_order": 0.68, "charge": -0.86, "hydrogen_bonds_accepted": 1, "angle_from_the_leaving_atom": 92}, {"atoms": "Ge2–F3", "group": "F", "length_ang": 1.886, "bond_order": 0.51, "charge": -0.61, "hydrogen_bonds_accepted": 1, "angle_from_the_leaving_atom": 93}, {"atoms": "Ge2–F4", "group": "F", "length_ang": 1.855, "bond_order": 0.57, "charge": -0.64, "hydrogen_bonds_accepted": 0, "angle_from_the_leaving_atom": 170}, {"atoms": "Ge2–O6", "group": "OH(O)", "length_ang": 2.436, "bond_order": 0.27, "charge": -0.4, "hydrogen_bonds_accepted": 0, "angle_from_the_leaving_atom": 61}], "other_changing_bonds": [{"atoms": "O6–O7", "length_ang": 1.632, "bond_order": 0.76}]}, "the products' complex"], "barrier_at_25_C_kJ_per_mol": {"ωB97M-V": 100.5, "PBE0-D3(BJ)": 92.7, "r²SCAN-D4": 63.7, "LC-ωPBE-D3(BJ)": 131.4, "ωB97M-V in C-PCM": 104.5}}, "other_minima": [{"point": "intermediate 6", "what": "an intermediate with the bond broken and nothing in its place", "molecules": "C₂H₄O₃ + GeH₂OF₂ + GeH₄O + 2 H₂O", "free_energy_at_25_C_kJ_per_mol": {"ωB97M-V": 18.1, "PBE0-D3(BJ)": 34.9, "r²SCAN-D4": 28.7, "LC-ωPBE-D3(BJ)": 46.0, "ωB97M-V in C-PCM": 18.0}, "energy_without_thermal_terms_by_ωB97M-V_kJ_per_mol": -46.8, "centre": "Ge2", "centre's_charge": 1.0, "centre's_neighbours": [{"atoms": "Ge2–Ge5", "group": "GeH₃(O), which leaves", "length_ang": 5.406, "bond_order": 0, "charge": 0.82}, {"atoms": "Ge2–O1", "group": "OH₂", "length_ang": 2.013, "bond_order": 0.52, "charge": -0.7, "hydrogen_bonds_accepted": 0, "angle_from_the_leaving_atom": 60}, {"atoms": "Ge2–F3", "group": "F", "length_ang": 1.872, "bond_order": 0.57, "charge": -0.59, "hydrogen_bonds_accepted": 1, "angle_from_the_leaving_atom": 35}, {"atoms": "Ge2–F4", "group": "F", "length_ang": 1.882, "bond_order": 0.56, "charge": -0.58, "hydrogen_bonds_accepted": 1, "angle_from_the_leaving_atom": 104}]}], "ways_into_side_wells": [{"from": "intermediate 3", "to": "an intermediate with the bond broken and nothing in its place", "point": "saddle 8", "what": "Between the two ends of its descents, Ge5–O6 forms, Ge2–Ge5 breaks, Ge2–O6 breaks and H27 moves from O13 to O1.", "unstable_mode_per_cm": "51i", "that_mode_mostly_changes": ["Ge5–O6", "Ge2–Ge5"], "free_energy_at_25_C_kJ_per_mol": {"ωB97M-V": 112.9, "PBE0-D3(BJ)": 110.4, "r²SCAN-D4": 97.9, "LC-ωPBE-D3(BJ)": 128.5, "ωB97M-V in C-PCM": 111.9}, "energy_without_thermal_terms_by_ωB97M-V_kJ_per_mol": 55.0, "centre": "Ge2", "centre's_charge": 1.3, "centre's_neighbours": [{"atoms": "Ge2–Ge5", "group": "GeH₃(O), which leaves", "length_ang": 2.586, "bond_order": 0.7, "charge": 0.51}, {"atoms": "Ge2–O1", "group": "OH", "length_ang": 1.834, "bond_order": 0.71, "charge": -0.81, "hydrogen_bonds_accepted": 1, "angle_from_the_leaving_atom": 127}, {"atoms": "Ge2–F3", "group": "F", "length_ang": 1.812, "bond_order": 0.58, "charge": -0.61, "hydrogen_bonds_accepted": 0, "angle_from_the_leaving_atom": 113}, {"atoms": "Ge2–F4", "group": "F", "length_ang": 1.807, "bond_order": 0.59, "charge": -0.6, "hydrogen_bonds_accepted": 0, "angle_from_the_leaving_atom": 117}, {"atoms": "Ge2–O6", "group": "O(Ge)(O)", "length_ang": 2.518, "bond_order": 0.17, "charge": -0.56, "hydrogen_bonds_accepted": 0, "angle_from_the_leaving_atom": 50}], "other_changing_bonds": [{"atoms": "O1–H27", "length_ang": 1.544, "bond_order": 0.17}, {"atoms": "Ge5–O6", "length_ang": 2.144, "bond_order": 0.3}, {"atoms": "O13–H27", "length_ang": 1.024, "bond_order": 0.65}], "other_imaginary_modes_counted_as_real_per_cm": ["4i"]}], "net_reaction": {"about": "That bond's reaction with the neutral reagent, between separate molecules in the continuum with no explicit water, each at 1 mol/L but for water, which is pure. The path's own products may differ from these, as by taking up water. Against eight measured equilibria, ωB97M-V's net reactions are 28 kJ/mol (109%) too favourable for the four in which HF replaces a borate's OH, and 6 (47%) off on average for the rest.", "smiles": "CC(=O)OO + [OH][Ge]([F])([F])[GeH3] >> CC(=O)O + [OH][Ge]([F])([F])[O][GeH3]", "free_energy_at_25_C_kJ_per_mol": {"ωB97M-V": -342.1, "PBE0-D3(BJ)": -326.3, "r²SCAN-D4": -329.5, "LC-ωPBE-D3(BJ)": -345.5, "CCSD(T)": -350.1, "ωB97M-V in C-PCM": -345.6}, "energy_without_thermal_terms_by_ωB97M-V_kJ_per_mol": -351.3}, "other_saddles_or_held_points": {"about": "These are the structures' own B3LYP-D4 energies, with no thermal terms, above the reactants' complex. None is on the paths above.", "list": [{"between": ["intermediate 6", "intermediate 1"], "is_a_saddle": true, "energy_kJ_per_mol": -2.4, "changing_bonds_ang": ["O–H 1.24", "O–H 1.18"]}, {"between": ["the products' complex", "intermediate 3"], "is_a_saddle": true, "energy_kJ_per_mol": 49.8, "changing_bonds_ang": ["Ge–Ge 2.58", "Ge–O 1.88", "Ge–O 2.42", "O–O 1.72"]}, {"between": ["the products' complex", "intermediate 6"], "is_a_saddle": true, "energy_kJ_per_mol": 51.5, "changing_bonds_ang": ["O–H 1.46", "Ge–O 2.42", "O–O 1.64", "O–H 1.05"]}, {"between": ["the products' complex", "an adduct"], "is_a_saddle": true, "energy_kJ_per_mol": 64.5, "changing_bonds_ang": ["O–H 1.03", "Ge–Ge 2.57", "Ge–O 2.49", "O–O 1.71", "O–H 1.54"]}, {"between": ["intermediate 3", "an intermediate with the bond broken and nothing in its place"], "is_a_saddle": true, "energy_kJ_per_mol": 92.3, "changing_bonds_ang": ["Ge–Ge 2.67", "Ge–O 2.68", "Ge–O 2.09"]}]}, "starts_in_the_search": 12949, "doubts": ["Some of these results are doubtful; see the notes after them."], "series": ["Ge–GeH₃, with OH or F on the centre, in which what changes is the number of F groups on the centre", "Ge(OH)F₂–GeH₃ with each etchant"], "structures_ang": {"the separate cluster": ["O 1.326 1.806 -0.366", "Ge -0.164 0.902 0.010", "F -1.287 1.692 -1.122", "F -0.738 1.671 1.516", "Ge -0.301 -1.542 0.032", "H 2.131 1.296 -0.172", "H 0.726 -1.995 1.072", "H -1.746 -1.860 0.423", "H 0.052 -1.972 -1.394"], "the reactants' complex": ["O -1.806 -2.570 0.339", "Ge -0.873 -1.468 1.368", "F -1.234 -2.219 2.953", "F 0.826 -2.062 1.274", "Ge -1.118 0.966 1.460", "O 0.050 -0.842 -1.210", "O -0.585 0.222 -1.926", "C -1.856 -0.071 -2.244", "C -2.502 1.072 -2.964", "O -2.393 -1.124 -1.955", "O 3.086 1.399 1.113", "O 2.460 -0.525 2.958", "O 2.486 -0.026 -1.102", "H -1.974 -2.151 -0.537", "H -1.399 1.295 2.929", "H 0.201 1.549 0.956", "H -2.303 1.285 0.546", "H 1.008 -0.480 -1.166", "H -3.035 0.679 -3.841", "H -3.242 1.522 -2.283", "H -1.773 1.834 -3.266", "H 2.447 2.116 1.241", "H 2.880 0.743 1.826", "H 1.979 -1.179 2.415", "H 3.228 -1.002 3.306", "H 2.697 0.541 -0.312", "H 2.742 0.497 -1.877"], "held point 1": ["O -0.255 3.616 0.688", "Ge -1.237 2.262 1.345", "F -2.652 2.205 0.259", "F -2.028 3.003 2.761", "Ge -0.148 0.096 1.743", "O 0.939 3.196 -1.651", "O 0.052 2.204 -2.174", "C 0.471 0.937 -1.946", "C -0.472 -0.051 -2.555", "O 1.476 0.676 -1.316", "O 2.133 -1.997 -0.755", "O 1.440 -2.976 1.785", "O -1.344 -3.490 1.613", "H -0.735 4.463 0.661", "H 1.345 0.410 1.786", "H -0.591 -0.755 0.558", "H -0.724 -0.365 3.083", "H 0.515 3.396 -0.763", "H -0.914 -0.642 -1.737", "H 0.106 -0.733 -3.195", "H -1.265 0.437 -3.134", "H 1.678 -2.605 0.907", "H 1.910 -1.061 -0.953", "H 0.483 -3.179 1.715", "H 3.087 -2.065 -0.914", "H -1.695 -2.728 1.125", "H -1.573 -4.255 1.062"], "intermediate 1": ["O 2.218 -0.245 -2.706", "Ge 1.863 1.471 -3.413", "F 0.006 1.108 -3.419", "F 1.717 2.269 -1.668", "Ge -1.924 -2.420 0.713", "O -0.009 2.361 0.220", "O 0.570 1.474 1.185", "C -0.343 1.053 2.096", "C 0.297 0.107 3.066", "O -1.500 1.407 2.081", "O 1.485 -0.977 -0.273", "O -0.952 -1.482 -0.597", "O -1.732 0.782 -1.412", "H 3.117 -0.531 -2.938", "H -0.835 -3.246 1.395", "H -2.562 -1.346 1.591", "H -2.921 -3.231 -0.115", "H 0.688 2.314 -0.504", "H -0.043 -0.911 2.818", "H 1.392 0.142 3.016", "H -0.052 0.350 4.079", "H 1.797 -0.696 -1.184", "H 1.488 -0.161 0.257", "H 0.070 -1.313 -0.424", "H -1.338 -0.574 -0.924", "H -1.346 1.384 -0.742", "H -1.151 0.914 -2.199"], "saddle 1": ["O 2.200 -0.260 -2.653", "Ge 1.894 1.463 -3.394", "F 0.037 1.131 -3.429", "F 1.737 2.280 -1.663", "Ge -1.895 -2.397 0.703", "O 0.007 2.348 0.231", "O 0.564 1.412 1.161", "C -0.339 1.041 2.105", "C 0.280 0.065 3.058", "O -1.471 1.466 2.135", "O 1.401 -0.951 -0.332", "O -0.932 -1.501 -0.602", "O -1.769 0.832 -1.446", "H 3.101 -0.570 -2.839", "H -0.816 -3.175 1.459", "H -2.596 -1.326 1.543", "H -2.871 -3.296 -0.066", "H 0.702 2.309 -0.496", "H -0.313 -0.861 3.034", "H 1.325 -0.154 2.806", "H 0.217 0.487 4.073", "H 1.744 -0.669 -1.261", "H 1.408 -0.145 0.218", "H 0.264 -1.247 -0.441", "H -1.344 -0.637 -0.925", "H -1.369 1.406 -0.763", "H -1.168 0.949 -2.217"], "intermediate 2": ["O 0.888 0.083 -3.041", "Ge 1.560 1.791 -2.521", "F -0.161 2.494 -2.137", "F 1.716 1.173 -0.727", "Ge 1.482 -3.342 -0.643", "O 0.178 -0.038 0.943", "O 0.392 0.642 2.177", "C -0.680 1.384 2.549", "C -0.450 1.995 3.897", "O -1.679 1.502 1.871", "O -0.112 -2.536 -0.196", "O -1.122 -1.004 -1.998", "O -2.092 1.096 -0.900", "H 0.985 -0.070 -3.995", "H 2.501 -2.225 -0.911", "H 1.882 -4.228 0.546", "H 1.122 -4.145 -1.896", "H 0.774 0.459 0.306", "H -1.106 1.480 4.617", "H 0.593 1.898 4.221", "H -0.747 3.053 3.858", "H -0.751 -1.649 -1.293", "H 0.018 -1.855 0.495", "H -0.289 -0.575 -2.467", "H -1.572 -0.222 -1.501", "H -1.892 1.133 0.061", "H -1.439 1.706 -1.315"], "saddle 2": ["O -1.227 -0.511 2.633", "Ge -1.953 -1.700 1.342", "F -3.189 -2.458 2.504", "F -0.657 -2.982 1.753", "Ge -0.232 2.700 0.184", "O -0.797 -0.992 -0.639", "O 0.256 -0.432 -1.741", "C -0.399 0.128 -2.756", "C 0.526 0.761 -3.756", "O -1.620 0.135 -2.814", "O 1.169 1.499 0.210", "O 1.950 -2.343 1.532", "O 1.225 0.018 2.288", "H 0.215 -0.176 2.465", "H -0.364 3.176 -1.268", "H -1.481 1.958 0.679", "H 0.235 3.794 1.148", "H -1.622 -0.762 -1.135", "H 1.539 0.344 -3.698", "H 0.568 1.838 -3.527", "H 0.107 0.631 -4.763", "H 1.046 -2.727 1.600", "H 1.064 0.848 -0.510", "H -1.707 0.334 2.630", "H 2.490 -2.832 2.172", "H 1.245 0.632 1.459", "H 1.615 -0.882 2.007"], "the products' complex": ["O -1.883 0.951 -1.252", "Ge -1.493 0.461 0.429", "F -2.362 1.927 1.123", "F -2.662 -0.584 1.272", "Ge 0.276 2.070 2.591", "O 0.045 0.872 1.220", "O -0.678 -1.080 -0.379", "C -0.004 -2.076 0.112", "C -0.251 -2.520 1.525", "O 0.828 -2.658 -0.611", "O 2.243 0.755 -0.385", "O 1.679 -0.866 -2.275", "O -0.380 0.165 -3.385", "H -2.344 1.805 -1.266", "H 0.069 3.484 2.032", "H -0.723 1.710 3.698", "H 1.732 1.811 3.001", "H 1.950 -0.174 -1.557", "H -1.305 -2.815 1.637", "H 0.406 -3.358 1.787", "H -0.074 -1.678 2.212", "H 1.436 0.801 0.191", "H 2.408 1.666 -0.672", "H 0.866 -0.456 -2.761", "H 1.325 -1.654 -1.729", "H -0.165 0.946 -3.919", "H -0.941 0.497 -2.638"], "saddle 3": ["O -2.002 -2.291 0.420", "Ge -0.748 -1.164 1.042", "F -1.061 -1.739 2.780", "F 0.853 -2.030 1.104", "Ge -0.991 1.229 1.494", "O -0.068 -0.864 -0.913", "O -0.800 0.188 -1.559", "C -1.857 -0.241 -2.274", "C -2.495 0.893 -3.017", "O -2.222 -1.402 -2.297", "O 2.883 1.142 1.094", "O 2.567 -0.769 2.818", "O 2.350 0.062 -1.000", "H -2.071 -2.198 -0.551", "H -0.733 1.443 2.993", "H 0.015 2.016 0.646", "H -2.431 1.625 1.134", "H 1.397 -0.299 -0.976", "H -2.295 0.749 -4.091", "H -3.582 0.849 -2.862", "H -2.100 1.866 -2.700", "H 2.215 1.820 1.295", "H 2.793 0.425 1.811", "H 2.003 -1.374 2.292", "H 3.380 -1.265 3.003", "H 2.603 0.639 0.053", "H 2.396 0.690 -1.739"], "intermediate 3": ["O -0.558 1.755 1.498", "Ge -1.097 0.032 1.803", "F -1.496 0.479 3.576", "F 0.274 -0.973 2.389", "Ge -3.229 -0.977 1.196", "O -0.341 -0.179 -0.077", "O 0.093 -1.512 -0.334", "C 1.424 -1.631 -0.360", "C 1.845 -3.046 -0.606", "O 2.195 -0.695 -0.196", "O 1.730 1.840 0.334", "O 1.208 2.909 -1.906", "O -0.724 1.113 -2.424", "H -0.725 2.309 2.278", "H -3.873 -0.050 0.155", "H -4.116 -1.114 2.442", "H -2.917 -2.348 0.579", "H -0.655 0.613 -1.571", "H 0.993 -3.690 -0.854", "H 2.585 -3.058 -1.419", "H 2.334 -3.417 0.308", "H 0.839 1.888 0.837", "H 1.856 0.857 0.134", "H 1.574 2.303 -0.584", "H 1.922 2.815 -2.555", "H -1.622 1.476 -2.435", "H 0.481 2.297 -2.209"], "saddle 4": ["O 0.708 0.974 1.080", "Ge -0.596 -0.312 1.345", "F -0.889 0.396 3.086", "F 0.100 -1.763 2.141", "Ge -2.923 0.039 0.688", "O 0.052 -1.253 -0.277", "O -0.221 -0.402 -1.399", "C -0.841 -1.046 -2.412", "C -1.149 -0.089 -3.526", "O -1.112 -2.228 -2.391", "O 2.934 0.564 0.245", "O 2.651 -1.848 -0.639", "O 0.565 2.674 3.159", "H 0.750 1.660 1.804", "H -3.126 1.559 0.603", "H -3.785 -0.563 1.806", "H -3.196 -0.641 -0.657", "H -0.023 1.977 3.518", "H -0.911 -0.569 -4.485", "H -2.232 0.115 -3.501", "H -0.602 0.856 -3.421", "H 3.114 1.157 -0.504", "H 1.827 0.759 0.640", "H 2.941 -0.387 -0.121", "H 2.955 -2.529 -0.019", "H 1.340 2.678 3.742", "H 1.670 -1.780 -0.503"], "intermediate 4": ["O 0.617 1.018 1.163", "Ge -0.675 -0.344 1.368", "F -0.993 0.379 3.078", "F 0.034 -1.777 2.177", "Ge -2.970 -0.002 0.592", "O 0.091 -1.210 -0.228", "O -0.212 -0.372 -1.352", "C -0.751 -1.055 -2.388", "C -1.101 -0.115 -3.503", "O -0.929 -2.254 -2.379", "O 2.886 0.720 0.102", "O 2.692 -1.855 -0.665", "O 0.678 2.555 3.255", "H 0.727 1.653 1.949", "H -3.107 1.500 0.310", "H -3.883 -0.436 1.745", "H -3.202 -0.842 -0.668", "H 0.044 1.960 3.699", "H -2.193 0.033 -3.482", "H -0.606 0.857 -3.393", "H -0.834 -0.581 -4.461", "H 2.974 1.269 -0.693", "H 1.537 0.863 0.691", "H 2.947 -0.222 -0.214", "H 3.017 -2.486 -0.005", "H 1.490 2.505 3.784", "H 1.724 -1.762 -0.482"], "saddle 5": ["O -0.849 -1.217 1.225", "Ge 0.089 0.524 1.870", "F 1.346 -0.657 2.383", "F 1.315 1.875 1.990", "Ge -1.561 1.004 3.600", "O -0.591 1.264 0.235", "O 0.340 1.942 -0.608", "C 1.446 1.208 -0.855", "C 2.340 1.871 -1.851", "O 1.638 0.149 -0.293", "O 0.526 -2.830 -0.247", "O -1.901 -0.058 -1.853", "O 0.152 -1.682 -2.664", "H -1.683 -1.060 0.750", "H -1.335 2.445 4.078", "H -2.947 0.835 2.964", "H -1.346 -0.006 4.736", "H 0.415 -2.493 -1.177", "H 1.976 2.868 -2.128", "H 3.352 1.936 -1.426", "H 2.383 1.230 -2.745", "H 0.141 -3.720 -0.245", "H -0.301 -1.858 0.644", "H -2.643 -0.582 -1.515", "H -1.517 0.377 -1.060", "H -0.164 -2.261 -3.374", "H -0.621 -1.106 -2.434"], "intermediate 5": ["O -0.323 1.153 0.037", "Ge -0.785 -0.805 0.588", "F -1.985 -0.046 1.765", "F -0.897 -2.414 1.483", "Ge -2.193 -1.313 -1.350", "O 0.931 -1.306 -0.248", "O 2.084 -1.009 0.548", "C 1.777 -0.515 1.728", "C 2.932 -0.212 2.607", "O 0.591 -0.331 2.044", "O -2.281 2.622 1.153", "O -0.116 1.484 -2.571", "O 1.608 -0.600 -2.838", "H -0.990 1.806 0.386", "H -3.233 -2.362 -0.919", "H -1.332 -1.863 -2.497", "H -2.895 -0.017 -1.789", "H -0.272 1.288 -0.961", "H 2.815 -0.786 3.539", "H 3.881 -0.462 2.118", "H 2.901 0.859 2.860", "H -2.465 1.802 1.650", "H -1.998 3.265 1.821", "H -0.962 1.267 -2.992", "H 0.488 0.731 -2.800", "H 1.402 -0.925 -1.932", "H 1.316 -1.310 -3.430"], "saddle 6": ["O -0.916 1.125 -0.079", "Ge -1.157 -0.675 0.809", "F -2.128 0.290 1.991", "F -1.367 -2.139 1.900", "Ge -2.680 -1.534 -1.076", "O -0.123 -1.523 -0.451", "O 1.560 -1.459 0.014", "C 1.609 -0.796 1.104", "C 2.958 -0.556 1.703", "O 0.579 -0.334 1.685", "O -0.736 3.211 1.558", "O 1.102 1.480 -1.713", "O 0.692 -0.867 -3.051", "H -0.888 1.901 0.555", "H -4.033 -1.034 -0.520", "H -2.684 -3.064 -1.171", "H -2.386 -0.866 -2.425", "H -0.120 1.226 -0.697", "H 3.744 -1.065 1.134", "H 3.136 0.531 1.709", "H 2.944 -0.906 2.745", "H -1.265 3.968 1.258", "H -1.079 3.008 2.443", "H 1.047 0.682 -2.297", "H 1.948 1.396 -1.248", "H -0.053 -0.801 -3.667", "H 0.299 -1.199 -2.215"], "saddle 7": ["O 2.226 -1.596 1.069", "Ge 1.020 -2.105 -0.278", "F 2.371 -1.937 -1.584", "F 1.278 -3.931 -0.075", "Ge -0.290 1.877 -0.821", "O -1.038 -1.388 0.809", "O -2.281 -0.884 1.739", "C -3.252 -0.409 0.977", "C -4.416 0.116 1.771", "O -3.183 -0.403 -0.247", "O 1.593 1.822 -1.010", "O 2.423 0.370 -2.939", "O 2.855 0.989 1.007", "H 2.669 0.005 1.046", "H -0.489 1.610 0.668", "H -0.637 3.298 -1.267", "H -0.776 0.780 -1.763", "H -1.448 -1.162 -0.063", "H -4.513 1.192 1.557", "H -4.287 -0.039 2.849", "H -5.329 -0.388 1.422", "H 3.332 0.583 -3.202", "H 1.936 1.275 -1.813", "H 1.832 -1.724 1.947", "H 2.469 -0.519 -2.514", "H 2.122 1.495 -0.170", "H 3.813 1.075 0.883"], "intermediate 6": ["O 0.860 0.061 -2.534", "Ge 2.147 1.265 -1.562", "F 1.472 0.740 0.104", "F 0.877 2.646 -1.718", "Ge -0.450 -2.624 1.152", "O -1.224 3.029 -0.206", "O -0.639 2.752 1.068", "C -0.917 1.507 1.519", "C -0.318 1.294 2.874", "O -1.580 0.701 0.900", "O 1.125 -1.959 0.504", "O -1.646 0.226 -1.829", "O 1.494 -2.439 -2.115", "H -2.080 0.945 -2.315", "H -0.165 -4.129 1.243", "H -0.709 -1.991 2.526", "H -1.563 -2.306 0.142", "H -0.446 2.888 -0.814", "H -1.141 1.157 3.594", "H 0.270 0.366 2.846", "H 0.311 2.136 3.185", "H -1.677 0.501 -0.885", "H 1.148 -0.979 0.455", "H 1.117 -0.918 -2.454", "H -0.116 0.138 -2.259", "H 1.423 -2.367 -1.124", "H 2.425 -2.638 -2.298"], "saddle 8": ["O 2.450 -1.275 -1.193", "Ge 2.279 -1.548 0.612", "F 3.743 -2.590 0.845", "F 3.026 -0.030 1.247", "Ge 0.199 -2.443 1.862", "O -0.130 -0.825 0.495", "O -1.489 -0.308 0.377", "C -1.676 0.886 0.953", "C -3.102 1.337 0.839", "O -0.782 1.528 1.485", "O -1.209 -0.121 -2.503", "O 1.232 2.419 -0.251", "O 1.201 0.739 -2.182", "H 3.374 -1.314 -1.498", "H -0.496 -1.596 2.943", "H -0.711 -3.356 1.025", "H 1.123 -3.423 2.672", "H 0.579 2.112 0.415", "H -3.124 2.264 0.246", "H -3.740 0.579 0.369", "H -3.474 1.571 1.848", "H -1.549 -0.228 -1.594", "H -1.813 0.506 -2.932", "H 1.193 1.442 -1.429", "H 0.944 3.311 -0.503", "H 0.237 0.432 -2.334", "H 1.715 -0.068 -1.816"]}, "notes_on_the_results": {"doubts": ["The structures' own method gives a barrier 37 kJ/mol lower, so ωB97M-V's own saddle may lie elsewhere."]}, "run_times": ["search by a learned potential (OrbMol-v2) plus a model of solvation, 3 runs (27 atoms): 387 to 698 s each on 32 vCPUs (AMD EPYC, Intel Xeon).", "convergence of saddles, with the descents to their ends, by B3LYP-D4 in C-PCM water, in PySCF, 14 runs (27 atoms): 658 to 2,560 s each on 16 vCPUs (AMD EPYC, Intel Xeon).", "relaxation of the lowest candidates by B3LYP-D4 in C-PCM water, in PySCF, 10 runs (27 atoms): 258 to 855 s each on 16 vCPUs (AMD EPYC, Intel Xeon).", "vibrations by B3LYP-D4 in C-PCM water, in PySCF, 17 runs (27 atoms): 549 to 1,237 s each on 32 vCPUs (AMD EPYC, Intel Xeon).", "def2-TZVPD single points in PySCF, in four functionals in SMD water, and in ωB97M-V also in C-PCM and a vacuum, 23 runs (27 atoms): 650 to 1,478 s each on 8 vCPUs (AMD EPYC, Intel Xeon).", "search by a learned potential (OrbMol-v2) plus a model of solvation, 4 runs (8 to 10 atoms): 22 to 279 s each on 4 vCPUs (AMD EPYC, Intel Xeon).", "relaxation of the lowest candidates by B3LYP-D4 in C-PCM water, in PySCF, 5 runs (8 to 18 atoms): 30 to 324 s each on 4 vCPUs (AMD EPYC).", "vibrations by B3LYP-D4 in C-PCM water, in PySCF, 4 runs (8 to 10 atoms): 50 to 239 s each on 4 vCPUs (AMD EPYC).", "search by a learned potential (OrbMol-v2) plus a model of solvation, 2 runs (18 atoms): 284 to 634 s each on 16 vCPUs (AMD EPYC).", "vibrations by B3LYP-D4 in C-PCM water, in PySCF (18 atoms): 214 s on 16 vCPUs (AMD EPYC).", "def2-TZVPD single points in PySCF, in four functionals in SMD water, and in ωB97M-V also in C-PCM and a vacuum, 5 runs (8 to 18 atoms): 44 to 325 s each on 4 vCPUs (AMD EPYC)."]}